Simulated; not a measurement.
{"formula": "K3Ag3MgBr8", "space_group": "R-3m", "property": "relaxed structure and formation energy", "method": {"name": "r²SCAN+rVV10", "program": "dft"}, "notes": ["A learned potential took the relaxation's first steps, and DFT finished it. No distortion of lower symmetry was looked for, except any that an order of spins or orbitals brings, so the crystal may be unstable against one.", "The hull is built from a list of measured and predicted phases of these elements, in the same method. Most of those were relaxed by a learned potential and then loosely by DFT, which in a few left the potential's cell as it was.", "In our tests the cohesive energies of 22 transition metals missed by 0.4 eV per atom on average, and a compound carries its elements' errors in proportion.", "A label such as Br1 counts that element's sites, in the structure's order.", "The formation energy is relative to bcc K, fcc Ag, hcp Mg and solid Br₂.", "Our list of phases has no other structure of this formula, so none was compared.", "r²SCAN+rVV10 puts Cu's and Ag's filled d levels too high, so such a compound's gap is typically 1 to 2 eV too narrow, and can close."], "values": {"formation_energy_eV_per_atom": -1.271, "energy_above_hull_meV_per_atom": 44, "cohesive_energy_eV_per_atom": 3.0, "band_gap_eV": 3.03, "gap_is_direct": false, "least_direct_gap_eV": 3.13, "density_g_per_cm3": 4.12, "volume_Å3_per_atom": 29.68, "magnetic_order": "none", "dimensions_of_bonding": 3, "is_polar": false, "nearest_neighbours_Å": {"Mg–Br": 2.72, "Ag–Br": 2.87, "K–Br": 3.2}, "neighbours": {"K": "6 Br (4 at 3.20 and 2 at 3.21 Å) [KBr₆ octahedron, angles 75 to 105°]", "Ag": "6 Br (2 at 2.87 and 4 at 2.90 Å) [AgBr₆ octahedron, angles 81 to 99°]", "Mg": "6 Br at 2.72 Å [MgBr₆ octahedron]", "Br1": "3 Ag at 2.87 Å and 3 K at 3.21 Å", "Br2": "1 Mg at 2.72 Å, 2 Ag at 2.90 Å and 2 K at 3.20 Å"}, "lowest_mixture_of_other_formulas": [{"formula": "AgBr", "space_group": "Fm-3m", "share_of_atoms": 0.4, "formation_energy_eV_per_atom": -0.436, "structure_is_from": "the Materials Project"}, {"formula": "KMgBr3", "space_group": "Pnma", "share_of_atoms": 0.333, "formation_energy_eV_per_atom": -1.839, "structure_is_from": "Alexandria"}, {"formula": "KBr", "space_group": "Fm-3m", "share_of_atoms": 0.267, "formation_energy_eV_per_atom": -1.979, "structure_is_from": "the Materials Project"}], "energy_above_that_mixture_meV_per_atom": 44}, "structure": {"cell": {"a": 8.343, "c": 22.155}, "sites": [["K", "9d", 0.5, 0, 0.5], ["Ag", "9e", 0.5, 0, 0], ["Mg", "3a", 0, 0, 0], ["Br", "6c", 0, 0, 0.2628], ["Br", "18h", 0.1566, 0.8434, 0.0679]], "relaxed_in": "r²SCAN+rVV10", "before_relaxation": {"source": "a calculated one from the Alexandria database", "space_group": "C2/m", "cell": {"a": 15.014, "b": 8.442, "c": 8.956, "beta": 123.43}, "sites": [["K", "2a", 0, 0, 0], ["K", "4e", 0.25, 0.25, 0], ["Ag", "2d", 0, 0.5, 0.5], ["Ag", "4f", 0.25, 0.25, 0.5], ["Mg", "2c", 0, 0, 0.5], ["Br", "4i", 0.2203, 0, 0.6973], ["Br", "4i", 0.2606, 0, 0.2933], ["Br", "8j", 0.0067, 0.2344, 0.2961]]}}, "notes_on_the_results": {"notes": ["The crystal's relaxation began in space group C2/m with 15 atoms in the primitive cell, and ended within 0.03 Å of the higher symmetry of space group R-3m.", "Through its 6 Br, Ag shares edges with 4 Ag and 2 Mg. Through its 6 Br, Mg shares edges with 6 Ag. That count leaves out K.", "No moments survive from a start with parallel spins.", "The band gap is indirect, from the zone-boundary point k = (0, 0, 1.5) to Γ. The least direct gap lies at Γ. Here k is in the reciprocal axes of the conventional cell."], "on_the_method": {"known_error": "On compounds with a large volume per atom in our tests, it missed measured formation enthalpies by 0.06 eV per atom and volumes by 1.7% on average. Its competing phases and elements may have used any of our builds. Put on one zero, their energies agreed within 0.13 meV per atom in nine of ten, but about one magnetic run in fifty ended in another state."}}, "run_times": {"relaxation_and_ground_state": ["The learned potential PET-MAD, first guess at the structure, which DFT may not use (15 atoms): 10 s on 4 vCPUs (AMD EPYC).", "r²SCAN+rVV10 single point (15 atoms, 3×3×3 k-mesh, spin-polarised): 9 s on 16 vCPUs (Intel Xeon).", "r²SCAN+rVV10 relaxation, 2 runs (15 atoms): 8 s (3×3×3 k-mesh, 6 steps) and 13 s (100 k-points, 2 steps) on 16 vCPUs.", "r²SCAN+rVV10 single point with band energies, 2 runs (15 atoms, 3×3×3 k-mesh): 8 s (bands at 21 k-points) and 15 s (bands at 73 k-points) on 16 vCPUs (Intel Xeon).", "Together these used 15 vCPU-minutes."]}}